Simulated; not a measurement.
{"formula": "FeVO4", "space_group": "Cmcm", "property": "electric field gradients and quadrupole couplings", "method": {"name": "r²SCAN+U (U = 2.5 eV on Fe and 1 eV on V)", "program": "dft", "known_error": "In our tests on 74 crystals, none a known magnet or with a U, 83 quadrupole couplings lay typically 10% from the measured ones, but small ones can be far off, and in four salts with nearly degenerate d orbitals Fe's Mössbauer splittings were mostly 1.6 to 3 times too large."}, "notes": ["The gradients are for atoms at rest. Vzz is the tensor's principal value of largest size. A coupling is the size of eQVzz/h, for the isotope's tabulated quadrupole moment Q (Stone, IAEA, INDC(NDS)-0833, 2021). A site's number counts its element's sites in the structure's order.", "The gradients are those of the magnetic state, whose order, uneven filling of the orbitals or slight distortion can give a site a gradient or an asymmetry that the structure's symmetry forbids. Where it makes a site's atoms differ, the largest is given. An NQR line leaves out the hyperfine field of that order, which would split it.", "The remaining notes are on the crystal's structure and ground state.", "In our tests on oxides, the gap in r²SCAN with a U missed measured ones by 0.5 eV on average, and was about as often too wide as too narrow.", "r²SCAN+U can choose the wrong magnetic order, or give one to a crystal that really has none."], "caution": "Some of these results are doubtful; see the notes after them.", "structure": {"cell": {"a": 5.606, "b": 8.256, "c": 6.191}, "sites": [["Fe", "4a", 0, 0, 0], ["V", "4c", 0, 0.3573, 0.25], ["O", "8f", 0, 0.2382, 0.0341], ["O", "8g", 0.2363, 0.977, 0.25]], "relaxed_in": "r²SCAN+U (U = 2.5 eV on Fe and 1 eV on V)", "starting_structure": "a measured one from the Crystallography Open Database"}, "values": {"sites": {"Fe": {"Vzz_1e21_V_per_m2": -3.04, "asymmetry": 0.98}, "V": {"Vzz_1e21_V_per_m2": 1.11, "asymmetry": 0.41, "Vzz_axis": "along c", "isotope": "51V", "quadrupole_coupling_size_MHz": 1.4, "highest_NQR_line_MHz": 0.295}, "O1": {"Vzz_1e21_V_per_m2": 2.79, "asymmetry": 0.12, "isotope": "17O", "quadrupole_coupling_size_MHz": 1.73, "highest_NQR_line_MHz": 0.517}, "O2": {"Vzz_1e21_V_per_m2": -4.56, "asymmetry": 0.32, "isotope": "17O", "quadrupole_coupling_size_MHz": 2.82, "highest_NQR_line_MHz": 0.831}}}, "ground_state": {"method": "r²SCAN+U", "program": "dft", "energy_above_hull_meV_per_atom": 4, "magnetic_order": "antiferromagnetic"}, "notes_on_the_results": {"notes": ["By Löwdin's projections, V's d orbitals hold 3.22 electrons, and dxy + dx²−y² − (dxz + dyz)/2 − dz² is −0.04, with z along the axis of Vzz. These counts move charge from anions to cations, so they compare only between sites with like neighbours, and to about 0.03 electron. A positive imbalance makes Vzz more positive, but uneven p orbitals, which aren't counted, often outweigh it.", "Where the asymmetry is near 1, Vzz's sign and axis say little."]}, "run_times": {"this_property": ["r²SCAN+U single point with electric field gradients (24 atoms, 144 k-points, spin-polarised): 14 s on 16 vCPUs (AMD EPYC).", "r²SCAN+U single point (24 atoms, 144 k-points, spin-polarised): 18 s on 16 vCPUs (AMD EPYC).", "Together these used 8.5 vCPU-minutes."]}}